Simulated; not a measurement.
{"formula": "KCdRuCl6", "space_group": "P312", "property": "Bader charges", "method": {"name": "r²SCAN+rVV10, with Bader's analysis of the density", "program": "our DFT code", "known_error": "In our tests on over 100 crystals, our DFT code's and VASP's mean charges of an element differed by 0.01 e in the median, and by about 0.3 e at most, in perchlorates, where our DFT code's match a calculation with all the electrons."}, "notes": ["A Bader charge is not an oxidation state: in a salt it's usually smaller, and in an alloy it also counts how the atoms share the space.", "Our own script averages the atoms' charges, and gives any maximum of the density on a bond between two like atoms of a non-metal or metalloid to those atoms.", "The remaining notes are on the crystal's structure and ground state.", "Without a U, the gap in r²SCAN+rVV10 of a compound with moments on an open d shell can be several times too narrow.", "r²SCAN+rVV10 can choose the wrong magnetic order, or give one to a crystal that really has none."], "caution": "The crystal's structure or ground state is in some doubt; see the notes after the results.", "values": {"mean_charges_e": {"K": 0.87, "Cd": 1.21, "Ru": 1.24, "Cl": -0.55}, "mean_basin_volumes_Å3": {"K": 21.4, "Cd": 16.1, "Ru": 13.4, "Cl": 30.9}}, "structure": {"cell": {"a": 6.523, "c": 6.643}, "sites": [["K", "1a", 0, 0, 0], ["Cd", "1d", "1/3", "2/3", 0.5], ["Ru", "1f", "2/3", "1/3", 0.5], ["Cl", "6l", 0.3751, 0.0302, 0.2952]], "relaxed_in": "r²SCAN+rVV10", "starting_structure": "a calculated one from the Alexandria database"}, "ground_state": {"method": "r²SCAN+rVV10", "program": "our DFT code", "energy_above_hull_meV_per_atom": 36, "magnetic_order": "antiferromagnetic"}, "notes_on_the_results": {"notes": ["The basins leave out 4% of the cell, where the density is under 0.001 electrons per bohr³.", "The remaining notes are on the crystal's structure and ground state.", "The ground state leaves out spin–orbit coupling, which is strong on Ru, and can change or remove the moments, and with them the order and any gap."]}, "run_times": {"this_property": ["Our DFT code, r²SCAN+rVV10 single point with Bader charges (18 atoms, 96 k-points, spin-polarised): 2.5 min on 16 vCPUs (Intel Xeon)."]}}